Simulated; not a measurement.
{"formula": "VMn2Rh3", "space_group": "Pmmm", "property": "magnetocrystalline anisotropy and orbital moments", "method": {"name": "r²SCAN with spin–orbit coupling, in the projected form, by second variation, summed by tetrahedra", "program": "dft", "known_error": "On 20 ferromagnetic metals in our tests, given their measured structures and orders, it had the measured easy direction for 16 and the anisotropy constant within a factor of two for 10, but another order can reverse its sign. r²SCAN has no unique form for spins that can tilt. On 60 random magnets with small cells, in the DFT code but with smearing, older PAW data and coarser k-meshes, the spin–orbit part in its multicollinear form, which we trust less, differed from the projected form's by a median of 21%, and had the other sign for 6. In the projected form, second variation came within 10% of self-consistent runs for 56 of the 58 of those that had both."}, "notes": ["An element's sites are numbered as they come in the structure.", "The remaining notes are on the crystal's structure and ground state.", "r²SCAN can give a metal moments that are too large, or that the real one lacks, and can choose the wrong order.", "r²SCAN's large moments on Mn made several metals' volumes over 5% too large in our tests."], "values": {"anisotropy_constant_MJ_per_m3": 0.79, "anisotropy_energy_meV_per_magnetic_atom": 0.13, "easy_axis": "c", "hard_axis": "a", "direction_is_clear_of_the_k_point_error": true, "spin_magnetisation_T": 0.07, "orbital_moments_μB": {"spins along c": {"V": 0.005, "Mn": 0.015, "Rh1": 0.004, "Rh2": 0.005}, "spins along b": {"V": 0.004, "Mn": 0.014, "Rh1": 0.004, "Rh2": 0.002}}}, "structure": {"cell": {"a": 2.802, "b": 3.467, "c": 8.465}, "sites": [["V", "1a", 0, 0, 0], ["Mn", "2q", 0, 0, 0.3378], ["Rh", "1h", 0.5, 0.5, 0.5], ["Rh", "2t", 0.5, 0.5, 0.1623]], "relaxed_in": "r²SCAN", "starting_structure": "a calculated one from the Alexandria database"}, "ground_state": {"method": "r²SCAN", "program": "dft", "energy_above_hull_meV_per_atom": 22, "magnetic_order": "ferrimagnetic"}, "notes_on_the_results": {"notes": ["In the calculated order, spins are opposed in all of the Mn–Mn pairs at 2.75 Å and in all at 2.80 Å. The real crystal's pattern can be another.", "Spin–orbit coupling is added to the collinear state by second variation. In r²SCAN the spin moments within atomic spheres are V 0.57, Mn ±3.80, Rh1 −0.04, Rh2 −0.03 μB. The magnetic atoms are taken to be those of V and Mn.", "The easiest direction is c. Spins along b cost 0.135 meV per magnetic atom more, and along a, the hardest, 0.161. The barrier between the first two is K = 0.79 MJ/m³, to within about 0.04 from the k-points and how they are summed.", "In meV per magnetic atom, the energy along b less that along c is made of +0.191 from spin–orbit coupling in second variation with smearing, −0.009 from removing the smearing and −0.048 from the dipolar fields between the atoms (without a sample's shape). Half the change in each element's spin–orbit energy is V −0.001, Mn +0.021, Rh +0.165. That splits what two elements cause together equally between them, and would add up to the first part if second order were exact.", "Orbital moments are means over a site's atoms, projected on orthogonalised (Löwdin) atomic orbitals, in second variation, and positive where parallel to the atom's spin.", "The anisotropy field 2|K|/M would be 27.6 T and the hardness 13.90, but no field, magnetic hardness or energy product is given as a value where μ₀M is under 0.2 T.", "The dipolar part is summed over the spin density of the run without spin–orbit coupling. It leaves out each atom's field on itself, taking an atom to be all the points that lie nearest to it.", "In its projected form, r²SCAN sees the spin density only along the direction that is being tested, so a tilt of the spins away from that direction has no exchange field.", "The finest k-mesh has 3,080 points. The directions' energies are summed on it by tetrahedra, which have no smearing but converge more slowly with the k-mesh. The density, the spin and orbital moments and the elements' shares have a Gaussian smearing of 0.1 eV. The PAW data and the cutoff, of 528 eV, are the defaults of the DFT code.", "The anisotropy is for 0 K, and includes the dipolar energy. We haven't tested the orbital moments against measurements. The anisotropy belongs to the distorted crystal, and can be quite different in space group P4/mmm, with which the relaxation began.", "The remaining notes are on the crystal's structure and ground state.", "The crystal's relaxation began in space group P4/mmm with 6 atoms in the primitive cell, and didn't keep that symmetry."]}, "run_times": {"this_property": ["r²SCAN single point (12 atoms, 385 k-points, spin-polarised): 55 s on 8 vCPUs (Intel Xeon).", "NumPy and SciPy, dipolar sum over the spin density: 7 s on 8 vCPUs (Intel Xeon).", "r²SCAN single point with force-theorem magnetic anisotropy, continued from the converged state (12 atoms, 385 k-points, 3,080-point k-mesh for the non-self-consistent bands, spin-polarised): 13 min on 8 vCPUs (Intel Xeon).", "Together these used 1.9 vCPU-hours."]}}